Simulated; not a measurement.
{"formula": "Li3AcP2", "space_group": "P-3m1", "property": "relaxed structure and formation energy", "method": {"name": "r²SCAN", "program": "dft", "known_error": "On compounds other than oxides and halides in our tests, it missed measured formation enthalpies by 0.06 eV per atom and volumes by 1.6% on average."}, "notes": ["A learned potential took the relaxation's first steps, and DFT finished it. No distortion of lower symmetry was looked for, except any that an order of spins or orbitals brings, so the crystal may be unstable against one.", "The values with spin–orbit coupling rest on a further run, with no atom moved. All the others leave it out.", "The hull is built from a list of measured and predicted phases of these elements, in the same method. Most of those were relaxed by a learned potential and then loosely by DFT, which in a few left the potential's cell as it was.", "A label such as Li1 counts that element's sites, in the structure's order.", "The formation energy is relative to bcc Li, fcc Ac and black P (measured enthalpies usually start from red P or else from white P, which lies higher).", "Our list of phases has no other structure of this formula, so none was compared.", "Actinium has no stable isotope, so this crystal is radioactive."], "structure": {"cell": {"a": 4.318, "c": 7.097}, "sites": [["Li", "1a", 0, 0, 0], ["Li", "2d", "1/3", "2/3", 0.1315], ["Ac", "1b", 0, 0, 0.5], ["P", "2d", "1/3", "2/3", 0.7691]], "relaxed_in": "r²SCAN", "before_relaxation": {"source": "a guess, made by putting other elements into another crystal's structure, and relaxing or resizing it with learned potentials", "space_group": "P-3m1", "cell": {"a": 4.296, "c": 7.055}, "sites": [["Li", "1a", 0, 0, 0], ["Li", "2d", "1/3", "2/3", 0.1343], ["Ac", "1b", 0, 0, 0.5], ["P", "2d", "1/3", "2/3", 0.7697]]}}, "values": {"formation_energy_eV_per_atom": -1.122, "energy_above_hull_meV_per_atom": 0, "cohesive_energy_eV_per_atom": 3.63, "band_gap_eV": 1.05, "gap_is_direct": false, "least_direct_gap_eV": 1.3, "density_g_per_cm3": 4.49, "volume_Å3_per_atom": 19.1, "magnetic_order": "none", "formation_energy_with_spin_orbit_eV_per_atom": -1.122, "band_gap_with_spin_orbit_eV": 1.03, "least_direct_gap_with_spin_orbit_eV": 1.21, "dimensions_of_bonding": 3, "is_polar": false, "nearest_neighbours_Å": {"Li–P": 2.57, "Li–Li": 2.66, "Ac–P": 3.14}, "neighbours": {"Li1": "6 Li at 2.66 Å, 6 P at 2.98 Å and 2 Ac at 3.55 Å", "Li2": "4 P (1 at 2.57 and 3 at 2.59 Å), 3 Li at 2.66 Å and 3 Ac at 3.61 Å [LiP₄ tetrahedron, angles 106 to 113°; 3 more Li at 3.11 Å]", "Ac": "6 P at 3.14 Å and 8 Li (2 at 3.55 and 6 at 3.61 Å) [AcP₆ octahedron, angles 87 to 93°]", "P": "7 Li (1 at 2.57, 3 at 2.59 and 3 at 2.98 Å) and 3 Ac at 3.14 Å"}, "lowest_mixture_of_other_formulas": [{"formula": "Li3P", "space_group": "P6_3/mmc", "share_of_atoms": 0.667, "formation_energy_eV_per_atom": -0.799, "structure_is_from": "the Materials Project"}, {"formula": "AcP", "space_group": "Fm-3m", "share_of_atoms": 0.333, "formation_energy_eV_per_atom": -1.75, "structure_is_by_analogy": true}], "energy_above_that_mixture_meV_per_atom": -7}, "notes_on_the_results": {"notes": ["Through its 6 P, Li1 shares faces with 6 Li and 2 Ac, edges with 6 Li, and corners with 6 Li (Li–P–Li 131°) and 12 Ac. Through its 4 P, Li2 shares faces with 3 Li, edges with 3 Li and 3 Ac, and corners with 9 Li (Li–P–Li 113 to 131°) and 6 Ac. Through its 6 P, Ac shares faces with 2 Li, edges with 6 Li and 6 Ac, and corners with 24 Li.", "The relaxed crystal is itself among the listed phases, one built by analogy with a form of Li₃LaP₂.", "No moments survive from a start with parallel spins.", "The band gap is indirect, from a point near k = (0.06, 0.06, 0) to L. The least direct gap lies at L. Here k is in the reciprocal axes of the conventional cell.", "At its size, the gap in r²SCAN is typically 20 to 40% too narrow, by our tests, and can be under half the real one."]}, "run_times": {"relaxation_and_ground_state": ["The learned potential PET-MAD, first guess at the structure, which DFT may not use (6 atoms): 15 s on 4 vCPUs (Intel Xeon).", "r²SCAN single point, 3 runs (6 atoms): from 6 s (450 k-points) to 8 s (108 k-points, spin-polarised) on 4 vCPUs (AMD EPYC), summing to 20 s.", "r²SCAN relaxation (6 atoms, 108 k-points, 5 steps): 13 s on 4 vCPUs (AMD EPYC).", "r²SCAN single point with band energies, 2 runs (6 atoms, 108 k-points): 8 s (bands at 30 k-points) and 9 s (bands at 71 k-points) on 4 vCPUs (AMD EPYC).", "r²SCAN+SOC single point with band energies (6 atoms, 75 k-points, bands at 10 k-points): 17 s on 4 vCPUs (AMD EPYC).", "Together these used 5.5 vCPU-minutes."]}}